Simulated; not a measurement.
{"formula": "V3Ga", "space_group": "Pm-3n", "property": "relaxed structure and ground state", "method": {"name": "vdW-DF2", "program": "VASP 6.6.1", "in_general": "The crystal is relaxed with density functional theory in VASP, a plane-wave PAW code, using vdW-DF2, a nonlocal van der Waals functional, with spin. DFT starts from a learned potential's guess (PET-MAD or PET-OMat) where that lies near the starting structure, and from the starting structure too where the guess goes far. A few collinear magnetic orders are tried wherever a moment survives, and the relaxation keeps the starting symmetry unless such an order lowers it. All this is at 0 K, for perfectly ordered crystals, without zero-point energy, spin–orbit coupling or a Hubbard U. VASP gives the energies, forces and stresses, and our own optimiser moves the atoms and the cell, with the stress corrected for the finite cutoff."}, "values": {"volume_Å3_per_atom": 14.4, "density_g_per_cm3": 6.42, "formation_energy_eV_per_atom": -0.048, "band_gap_eV": 0.0, "magnetic_order": "none"}, "structure": {"cell": {"a": 4.866}, "sites": [["V", "6c", 0.25, 0, 0.5], ["Ga", "2a", 0, 0, 0]], "relaxed_in": "vdW-DF2", "starting_structure": "a calculated one from the Materials Project", "before_relaxation": {"space_group": "Pm-3n", "cell": {"a": 4.764}, "sites": [["V", "6c", 0.25, 0, 0.5], ["Ga", "2a", 0, 0, 0]]}}, "notes_on_the_results": {"notes": ["Relaxed V₃Ga: space group Pm-3n, 8 atoms in the primitive cell, 14.40 Å³ per atom, 6.42 g/cm³", "Neighbours: V has 10 V (2 at 2.43 and 8 at 2.98 Å) and 4 Ga at 2.72 Å. Ga has 12 V at 2.72 Å [icosahedron].", "Formation energy: −0.048 eV per atom, from bcc V (space group Im-3m) and α-Ga (space group Cmce).", "Magnetism: no moments. No lower state came from starting with parallel or opposed spins. The relaxation ended with a net 0.06 μB in its cell of 8 atoms, which counts as only a trace, so the final run had no spin.", "Band gap (vdW-DF2): none, so it is a metal. The density of states at the Fermi level, averaged over about 0.1 eV, is 2.26 per eV per atom."]}, "run_times": {"this_calculation": ["VASP, vdW-DF2 single point, 8 runs (8 atoms): from 24 s (256 k-points, light settings) to 2.7 min (256 k-points, spin-polarised, light settings) on 16 vCPUs, summing to 11 min.", "VASP, vdW-DF2 single point, 3 runs (16 atoms, 128 k-points, spin-polarised, light settings): 5.2 to 6.4 min each on 32 vCPUs, summing to 18 min.", "The learned potential PET-OMat, finite-difference Hessian to precondition DFT's relaxation, 2 runs (8 atoms): 9 to 12 s each on 4 vCPUs (AMD EPYC).", "VASP, vdW-DF2 relaxation, 2 runs (8 atoms, 256 k-points, spin-polarised, 3 steps): 4.8 to 5.0 min each on 16 vCPUs.", "VASP, vdW-DF2 single point with band energies (8 atoms, 500 k-points, bands at 72 k-points): 73 s on 16 vCPUs (AMD EPYC).", "Together these used 16 vCPU-hours."]}}